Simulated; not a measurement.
{"formula": "Ca2BiAs", "space_group": "P4/mmm", "property": "relaxed structure and formation energy", "method": {"name": "r²SCAN+rVV10", "program": "dft"}, "notes": ["A learned potential took the relaxation's first steps, and DFT finished it. No distortion of lower symmetry was looked for, except any that an order of spins or orbitals brings, so the crystal may be unstable against one.", "The values with spin–orbit coupling rest on a further run, with no atom moved. All the others leave it out.", "The hull is built from a list of measured and predicted phases of these elements, in the same method. Most of those were relaxed by a learned potential and then loosely by DFT, which in a few left the potential's cell as it was.", "Without spin–orbit coupling, which lowers free atoms of Tl, Pb, Bi and Po, the cohesive energy is too high.", "The states at the Fermi level are averaged over about 0.1 eV.", "The formation energy is relative to fcc Ca, rhombohedral Bi and grey As.", "Our list of phases has no other structure of this formula, so none was compared."], "caution": "Some of these results are doubtful; see the notes after them.", "structure": {"cell": {"a": 3.57, "c": 8.362}, "sites": [["Ca", "2g", 0, 0, 0.2896], ["Bi", "1c", 0.5, 0.5, 0], ["As", "1d", 0.5, 0.5, 0.5]], "relaxed_in": "r²SCAN+rVV10", "before_relaxation": {"source": "a calculated one from the Alexandria database", "space_group": "P4/mmm", "cell": {"a": 3.605, "c": 8.508}, "sites": [["Ca", "2g", 0, 0, 0.2946], ["Bi", "1c", 0.5, 0.5, 0], ["As", "1d", 0.5, 0.5, 0.5]]}}, "values": {"formation_energy_eV_per_atom": -1.001, "energy_above_hull_meV_per_atom": 123, "cohesive_energy_eV_per_atom": 3.51, "band_gap_eV": 0.0, "states_at_fermi_level_per_eV_per_atom": 0.4, "unenhanced_sommerfeld_coefficient_mJ_per_K2_per_mol_of_atoms": 0.94, "density_g_per_cm3": 5.67, "volume_Å3_per_atom": 26.63, "magnetic_order": "none", "formation_energy_with_spin_orbit_eV_per_atom": -0.996, "band_gap_with_spin_orbit_eV": 0.0, "states_at_fermi_level_with_spin_orbit_per_eV_per_atom": 0.41, "dimensions_of_bonding": 3, "is_polar": false, "nearest_neighbours_Å": {"Ca–As": 3.08, "Ca–Bi": 3.5}, "neighbours": {"Ca": "4 As at 3.08 Å and 4 Bi at 3.50 Å", "Bi": "8 Ca at 3.50 Å and 4 Bi at 3.57 Å [cuboctahedron]", "As": "8 Ca at 3.08 Å [AsCa₈ cube]"}, "shortest_distances_of_other_pairs_Å": {"Ca–Ca": 3.52}, "lowest_mixture_of_other_formulas": [{"formula": "Ca4As3", "space_group": "Pbam", "share_of_atoms": 0.583, "formation_energy_eV_per_atom": -1.383, "structure_is_from": "the Materials Project"}, {"formula": "CaBi2", "space_group": "Cmcm", "share_of_atoms": 0.271, "formation_energy_eV_per_atom": -0.641, "structure_is_from": "the Materials Project"}, {"formula": "Ca11Bi10", "space_group": "I4/mmm", "share_of_atoms": 0.146, "formation_energy_eV_per_atom": -0.98, "structure_is_from": "the Materials Project"}], "energy_above_that_mixture_meV_per_atom": 123}, "notes_on_the_results": {"notes": ["In a separate calculation of its elastic constants at 0 K, a strain lowered the structure's energy, so it came out mechanically unstable. These values are for it undistorted.", "Through its 4 As, Ca shares a face with 1 Ca, edges with 8 Ca, and corners with 8 Ca (Ca–As–Ca 110 to 180°). That count leaves out Bi.", "No lower state came from starting with parallel or opposed spins."], "on_the_method": {"known_error": "On compounds with a large volume per atom in our tests, it missed measured formation enthalpies by 0.06 eV per atom and volumes by 1.7% on average. Its competing phases and elements may have used any of our builds. Put on one zero, their energies agreed within 0.13 meV per atom in nine of ten, but about one magnetic run in fifty ended in another state."}}, "run_times": {"relaxation_and_ground_state": ["The learned potential PET-MAD, first guess at the structure, which DFT may not use (4 atoms): 10 s on 4 vCPUs (AMD EPYC).", "r²SCAN+rVV10 single point, 11 runs: from 5 s (4 atoms, 100 k-points, spin-polarised) to 12 s (8 atoms, 192 k-points, spin-polarised, light settings) on 4 vCPUs, summing to 79 s.", "r²SCAN+rVV10 relaxation (4 atoms, 384 k-points, 5 steps): 12 s on 4 vCPUs (Intel Xeon).", "r²SCAN+rVV10 relaxation (4 atoms, 1,960 k-points, 5 steps): 14 s on 16 vCPUs (AMD EPYC).", "r²SCAN+rVV10 single point with band energies (4 atoms, 384 k-points, bands at 205 k-points): 8 s on 4 vCPUs (AMD EPYC).", "r²SCAN+rVV10 single point with density of states (4 atoms, 1,600 k-points): 14 s on 4 vCPUs (AMD EPYC).", "r²SCAN+rVV10+SOC single point with density of states (4 atoms, 1,600 k-points): 24 s on 16 vCPUs (AMD EPYC).", "Together these used 18 vCPU-minutes."]}}